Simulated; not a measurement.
{"property": "formation energy and charge levels of a defect in a 2D semiconductor or insulator", "host": "monolayer WSe₂ (2H)", "formula": "WSe2", "defect": "As on a site of Se", "symbol": "As_Se", "series": ["Atoms on a site of Se, in monolayer WSe₂, with what is put in changing", "Monolayers with As on the site of an anion, with the host changing", "As_Se in monolayer WSe₂, with the biaxial strain changing"], "method": "Plane-wave PAW DFT in our DFT code, on a free-standing monolayer that repeats only in its plane, with no symmetry and no vibrations. r²SCAN+rVV10 made 51 rough relaxations in a cell of 48 sites at one k-point, from different sites, remade bonds, random moves and net spins, and from the lowest neutral shapes among 120 relaxations in the learned potential PET-MAD and in another. r²SCAN+rVV10 relaxed the lowest few at each charge in the main cell of 108 sites at Γ, and HSE06, which has no dispersion here, relaxed the lowest few of those, and each charge's shape at the next. r²SCAN+rVV10 also tried HSE06's lowest. rev-vdW-DF2 relaxed only r²SCAN+rVV10's lowest, or failing that HSE06's. Each of these three functionals has its own lattice, which is held. Forces were brought under 0.025 eV/Å. The charges from −2 to +2 were tried. The screened hybrid is a single point on HSE06's structure. It is r²SCAN with a share of exact exchange that follows the sheet's calculated screening, from 6% at short range to 100% at long range. Spin–orbit coupling is only in the values that name it, which are single points with any moment along the normal. Each listed charge's lowest state in the main cell was tested by our DFT code's search for lower electronic states. A charged cell is corrected to a lone defect by our own form of the dielectric-slab correction (after Komsa and others, Phys. Rev. X 4, 031044), with r²SCAN+rVV10's static polarisabilities and the far atoms' potentials.", "lab_check_and_known_error": "This kind missed its lab check for levels, sites and ionisation energies, and passed it for the type of doping. The levels were measured by tunnelling in Mo and W dichalcogenides on substrates, while these sheets are free, and are themselves uncertain by 0.1 to 0.35 eV. With spin–orbit shifts added, HSE06's one-electron levels missed 21 measured depths by 0.30 eV on average (14% of the gap, against a mark of 10%), mostly by being shallower, and ordered 87% of clearly different pairs rightly. Its charge transition levels missed 12 by 0.29 eV (15%), the screened hybrid's by 0.27 (14%), and both ordered only 55% rightly. HSE06 had the measured type of doping in 24 of 26 cases, and the site, shape or spin in 10 of 14, some of them measured on thicker crystals, and two hosts' ionisation energies missed by 3% on average. Before doubtful measurements were set aside those were 25 of 29, 10 of 15 and, for three hosts, 6%. No formation energy was checked against a measurement. In r²SCAN+rVV10, and mostly in Mo and W dichalcogenides, a cell about twice as large moved formation energies and levels by 0.02 eV on average (under 1% of the mean energy or gap), though a shallow carrier's can move by 0.2. In that functional VASP repeated 49 formation energies to 0.02 eV on average (0.7% of their mean size), and 99 levels to under 0.01 eV (0.3% of the gap). In 59 cases from across this kind, a search with three times the starts found an HSE06 state that was over 0.1 eV lower (4% of a typical gap) at 10 of 195 charges, by up to 0.85 eV, though at none in a Mo or W dichalcogenide.", "definitions": "A defect counts as named while its guests stay near their sites and no other atom leaves its own by most of a bond. Other defects of the same atoms, such as swaps, weren't searched in full. Charge transition levels are thermodynamic, between the lowest shapes and spins found at each charge, and include the weakly screened energy of charging a sheet in vacuum. Of the band gaps, only the screened hybrid's and G₀W₀'s have that energy too, so a level just beyond another method's edge (a negative depth) can be inside a free sheet's gap. The screened hybrid's depths can be a few tenths of an eV too large, as its gap is mostly wider than G₀W₀'s and lacks spin–orbit coupling. A substrate or a dielectric would narrow the gap, and make donors and acceptors shallower. A carrier spreads over the cell if its mean weight on the outer half of the atoms is over 60% of that on all. A charge that is only such a carrier isn't counted, and a method that doesn't hold a charge has no value for its levels. A defect that is positive at mid-gap acts as a donor, and one that is negative as an acceptor, while a neutral one may still be a deep trap. There two charges are given where a level lies within 0.1 eV, and a neutral defect's spread carrier counts as given up. The screening length is 2π times the in-plane polarisability. One-electron levels are Kohn–Sham eigenvalues above that method's valence band, aligned by the far atoms with no charge correction. They're among the ten bands on either side of the last filled one, less those that spread over the cell. Without spin or spin–orbit coupling each holds two electrons. HSE06's solid reservoirs have r²SCAN+rVV10's cells, which are scaled to its own minimum unless they hold layers, chains or molecules. In a limit that is rich in one of the host's elements, the monolayer sets the other's, and no further compound is considered. A method in which the monolayer is unstable against its elements has no such limits. Heights count from the bent sheet, and nearest atoms are in Å from the defect's middle, with z along the normal. Moments are Hirshfeld's. A small v is a vacancy.", "notes": ["At the charge +2, r²SCAN+rVV10 didn't hold a further hole at the defect.", "At the charge -2, r²SCAN+rVV10 didn't hold a further electron at the defect."], "host_values": {"lattice_constants_Å": {"HSE06": [3.287], "r²SCAN+rVV10": [3.299], "rev-vdW-DF2": [3.304]}, "bonds_in_HSE06_Å": {"W–Se": [2.52]}, "band_gap_eV": {"HSE06": 2.08, "screened hybrid": 2.58, "r²SCAN+rVV10": 1.7, "rev-vdW-DF2": 1.6, "r²SCAN+rVV10 with spin–orbit coupling": 1.41, "G₀W₀ from r²SCAN, on HSE06's structure": 2.35}, "valence_band_from_the_vacuum_eV": {"HSE06": -5.47, "screened hybrid": -5.77, "r²SCAN+rVV10": -5.34, "rev-vdW-DF2": -5.31, "r²SCAN+rVV10 with spin–orbit coupling": -5.09}, "static_screening_length_in_r²SCAN+rVV10_Å": 44.1, "formation_energy_eV_per_formula_unit": {"HSE06": -1.94, "r²SCAN+rVV10": -1.62, "rev-vdW-DF2": -1.48}}, "formation_energy_when_neutral_eV": {"caution": "Some of these results are doubtful; see the notes after them.", "from solid As (R-3m) and solid Se (P3_121)": {"HSE06": 1.84, "r²SCAN+rVV10": 1.74, "rev-vdW-DF2": 1.62}, "on the two limits": "They are lower bounds, since a guest's own compounds with the host's elements may form first, which can raise them by several eV.", "W-rich, with As from solid As (R-3m)": {"HSE06": 0.87, "r²SCAN+rVV10": 0.93, "rev-vdW-DF2": 0.88}, "Se-rich, with As from solid As (R-3m)": {"HSE06": 1.84, "r²SCAN+rVV10": 1.74, "rev-vdW-DF2": 1.62}, "notes_on_the_results": {"caution": ["The defect overlaps its images, so this value depends on the cell's size. In r²SCAN+rVV10 it moves by +0.13 eV from Γ to the zone's boundary. In r²SCAN+rVV10 and rev-vdW-DF2 a carrier spreads over the cell, unlike in HSE06."]}}, "charge_with_the_Fermi_level_at_mid_gap": {"HSE06": "-1", "screened hybrid": "-1", "r²SCAN+rVV10": "-1", "rev-vdW-DF2": "-1"}, "charges_stable_within_the_gap": {"HSE06": [0, -1], "screened hybrid": [0, -1]}, "charge_transition_levels": [{"transition": "(+1/0)", "caution": "Some of these results are doubtful; see the notes after them.", "from_the_vacuum_eV": {"HSE06": -5.69}, "above_the_valence_band_eV": {"HSE06": -0.21}, "below_the_conduction_band_eV": {"HSE06": 2.29}, "notes_on_the_results": {"caution": ["The defect overlaps its images, so this value depends on the cell's size."]}}, {"transition": "(0/-1)", "caution": "Some of these results are doubtful; see the notes after them.", "from_the_vacuum_eV": {"HSE06": -4.96, "screened hybrid": -4.95, "r²SCAN+rVV10": -4.89, "rev-vdW-DF2": -4.87, "r²SCAN+rVV10 with spin–orbit coupling": -4.69}, "above_the_valence_band_eV": {"HSE06": 0.52, "screened hybrid": 0.82, "r²SCAN+rVV10": 0.45, "rev-vdW-DF2": 0.44, "r²SCAN+rVV10 with spin–orbit coupling": 0.4}, "below_the_conduction_band_eV": {"HSE06": 1.56, "screened hybrid": 1.76, "r²SCAN+rVV10": 1.25, "rev-vdW-DF2": 1.16, "r²SCAN+rVV10 with spin–orbit coupling": 1.01}, "notes_on_the_results": {"caution": ["The defect overlaps its images, so this value depends on the cell's size. In r²SCAN+rVV10 it moves by -0.13 eV from Γ to the zone's boundary. In r²SCAN+rVV10, rev-vdW-DF2 and r²SCAN+rVV10 with spin–orbit coupling a carrier spreads over the cell, unlike in HSE06."]}}], "agreement_of_the_methods": "HSE06, r²SCAN+rVV10 and rev-vdW-DF2 agree on the sign of the formation energy from the elements, and span 0.22 eV, or 12% of the largest. HSE06, screened hybrid, r²SCAN+rVV10 and rev-vdW-DF2 agree on its charge at mid-gap. From the vacuum, the 4 functionals' (0/-1) levels span 0.09 eV, or 4% of HSE06's gap.", "states": [{"charge": 1, "method": "HSE06", "net_spin_μB": 0, "structure": "One As lies 0.07 Å outwards from a site of Se, with 3 W at 2.56 Å.", "Bader_charges_e": ["As -0.37"], "one_electron_levels_in_the_gap_eV": {"HSE06": ["0.22: empty, 68% on W, 28% on Se"]}, "charge_correction_eV": 0.66, "nearest_atoms": ["As 0.00 0.00 1.72", "W 1.60 0.95 -0.04", "W 0.05 -1.87 -0.02", "W -1.59 1.00 -0.02", "Se -3.25 0.02 1.63", "Se -1.62 -2.82 1.64", "Se 3.26 0.01 1.63", "Se 1.64 2.84 1.64", "Se 1.65 -2.84 1.66", "Se -1.63 2.86 1.66", "Se 0.00 0.00 -1.71"]}, {"charge": 0, "method": "HSE06", "net_spin_μB": 1, "structure": "One As lies 0.07 Å outwards from a site of Se, with 3 W at 2.54 and 2.56 (×2) Å.", "largest_moments_μB": ["W 0.12", "W 0.11", "W 0.07", "W 0.06", "As 0.05"], "Bader_charges_e": ["As -0.39"], "one_electron_levels_in_the_gap_eV": {"HSE06": ["0.31: down, empty, 67% on W, 28% on Se, 6% on As"], "r²SCAN+rVV10 with spin–orbit coupling": []}, "nearest_atoms": ["As 0.00 0.00 1.71", "W 0.00 -1.87 -0.01", "W 1.60 0.97 -0.03", "W -1.61 0.97 -0.03", "Se 3.26 0.02 1.63", "Se -3.26 0.01 1.63", "Se 1.63 -2.83 1.65", "Se -1.64 -2.83 1.65", "Se -1.63 2.84 1.65", "Se 1.63 2.85 1.65", "Se 0.00 0.00 -1.70"]}, {"charge": -1, "method": "HSE06", "net_spin_μB": 0, "structure": "One As lies 0.05 Å outwards from a site of Se, with 3 W at 2.55 Å.", "Bader_charges_e": ["As -0.43"], "one_electron_levels_in_the_gap_eV": {"HSE06": [], "r²SCAN+rVV10 with spin–orbit coupling": []}, "charge_correction_eV": 0.76, "nearest_atoms": ["As 0.00 0.00 1.70", "W 0.00 -1.88 -0.02", "W -1.63 0.94 -0.02", "W 1.63 0.94 -0.02", "Se -1.63 2.83 1.65", "Se 1.63 -2.83 1.65", "Se 3.27 0.00 1.65", "Se -3.27 0.00 1.65", "Se -1.63 -2.83 1.65", "Se 1.63 2.83 1.65", "Se 0.00 0.00 -1.69"]}], "run_times": ["r²SCAN+rVV10 single point in our DFT code (48 atoms): 18 s on 4 vCPUs (AMD EPYC).", "r²SCAN+rVV10 rough relaxations of the search, up to eight in turn, in our DFT code, 13 runs (48 atoms): 32 to 2,410 s each on 4 vCPUs (AMD EPYC, Intel Xeon).", "relaxations with a learned potential, and not DFT (48 atoms): 6 s on one shared H100.", "relaxations with the learned potential PET-MAD, and not DFT (48 atoms): 61 s on 16 vCPUs (Intel Xeon).", "r²SCAN+rVV10 single point in our DFT code, 4 runs (108 atoms): 32 to 87 s each on 16 vCPUs (AMD EPYC).", "r²SCAN+rVV10 relaxation in our DFT code, 9 runs (108 atoms): 57 to 420 s each on 16 vCPUs (AMD EPYC, Intel Xeon).", "HSE06 single point in our DFT code (108 atoms): 14 s on one H200.", "HSE06 relaxation in our DFT code, 3 runs (108 atoms): 14 to 25 s each on one H200.", "HSE06 relaxation in our DFT code (108 atoms): 12 s on one H100.", "HSE06 search for a lower electronic state in our DFT code, 2 runs (108 atoms): 53 to 92 s each on one H200.", "screened hybrid single point in our DFT code (108 atoms): 24 s on one H100.", "screened hybrid single point with a search for a lower electronic state in our DFT code, 3 runs (108 atoms): 53 to 119 s each on one H200.", "rev-vdW-DF2 single point in our DFT code (108 atoms): 27 s on 16 vCPUs (AMD EPYC).", "rev-vdW-DF2 relaxation with a search for a lower electronic state in our DFT code, 3 runs (108 atoms): 49 to 236 s each on 16 vCPUs (AMD EPYC).", "HSE06 search for a lower electronic state in our DFT code (108 atoms): 49 s on one H100.", "r²SCAN+rVV10 search for a lower electronic state in our DFT code, 2 runs (108 atoms): 217 to 307 s each on 16 vCPUs (AMD EPYC).", "r²SCAN+rVV10 spin–orbit single point in our DFT code (108 atoms): 14 s on one H100.", "r²SCAN+rVV10 spin–orbit single point with a search for a lower electronic state in our DFT code, 2 runs (108 atoms): 23 to 39 s each on one H200."]}